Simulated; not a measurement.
{"formula": "Y3NiRh2In3", "space_group": "P-62m", "property": "Bader charges", "method": {"name": "r²SCAN, with Bader's analysis of the density", "program": "our DFT code", "known_error": "In our tests on over 100 crystals, our DFT code's and VASP's mean charges of an element differed by 0.01 e in the median, and by about 0.3 e at most, in perchlorates, where our DFT code's match a calculation with all the electrons."}, "notes": ["A Bader charge is not an oxidation state: in a salt it's usually smaller, and in an alloy it also counts how the atoms share the space.", "Our own script averages the atoms' charges, and gives any maximum of the density on a bond between two like atoms of a non-metal or metalloid to those atoms.", "Electrons between the atoms, as in an electride, count as an atom's unless the density has a maximum there."], "values": {"mean_charges_e": {"Y": 1.65, "Ni": -0.91, "Rh": -1.65, "In": -0.25}, "mean_basin_volumes_Å3": {"Y": 15.5, "Ni": 17.7, "Rh": 26.3, "In": 22.9}}, "structure": {"cell": {"a": 7.49, "c": 3.82}, "sites": [["Y", "3f", 0.4109, 0, 0], ["Ni", "1a", 0, 0, 0], ["Rh", "2d", "1/3", "2/3", 0.5], ["In", "3g", 0.7521, 0, 0.5]], "relaxed_in": "r²SCAN", "starting_structure": "a calculated one from the Open Quantum Materials Database"}, "ground_state": {"method": "r²SCAN", "program": "our DFT code", "energy_above_hull_meV_per_atom": 0, "magnetic_order": "none"}, "run_times": {"this_property": ["Our DFT code, r²SCAN single point with Bader charges (9 atoms, 637 k-points): 35 s on 4 vCPUs (AMD EPYC)."]}}